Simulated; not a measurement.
{"formula": "PbTiSiO5", "space_group": "C2/c", "property": "orbital make-up of the electronic states", "method": {"name": "r²SCAN, with Löwdin's projections of the states", "program": "our DFT code", "known_error": "In our tests on 61 crystals, our DFT code and VASP agreed within 0.05 eV on a centre and 1 point on a share nine times in ten, but another choice of orbitals often changes a share by 10 to 60% of itself, and typically moves a centre by 0.1 eV, or by 0.3 for an early metal's d and 0.7 for a metal's p."}, "notes": ["Our DFT code projects the states on free atoms' orbitals, made orthogonal by Löwdin's method, and our own script averages over energy, so counts and shares are approximate.", "A shell's centre is the mean energy of the middle 80% of its filled states, over all its element's atoms, and its marks are the means around their 10% and 90% points. Its count includes its share of the bonds, so a formally empty shell has one too.", "What a shell has below the lowest energy that is counted, as in the 2s bands of N, O and F, is left out, so its count can be short.", "Energies are from the valence-band top, and states are counted down to −12 eV, or −17 for Pb 6s. A shell may have gaps between its marks, so its centre is a mean and needn't be a level. Weight in a distant band can pull a mark far out, and the centre too.", "The shares of the highest filled and the lowest empty state are means over any states that are degenerate with them. Those within 0.3 eV can differ, since a flatter band nearby can outweigh that state.", "The rest of the states lies in shells that aren't named, such as most elements' outer s, or in no orbital, as between the atoms. Most metals' empty p shells aren't projected on, so their neighbours' counts and shares take in part of that weight.", "These states are calculated without spin–orbit coupling, which would split Pb 6p.", "The remaining notes are on the crystal's structure and ground state.", "The gap in r²SCAN is typically 20 to 30% too narrow, by our tests."], "values": {"filled_shells": {"Pb 6s": {"electrons_per_atom": 1.9, "centre_eV": -5.26, "lower_mark_eV": -7.8, "upper_mark_eV": -0.6}, "Pb 6p": {"electrons_per_atom": 0.8, "centre_eV": -3.92, "lower_mark_eV": -5.7, "upper_mark_eV": -2.1}, "Ti 3d": {"electrons_per_atom": 1.9, "centre_eV": -4.01, "lower_mark_eV": -6.3, "upper_mark_eV": -1.6}, "Si 3p": {"electrons_per_atom": 0.9, "centre_eV": -5.03, "lower_mark_eV": -6.2, "upper_mark_eV": -2.8}, "O 2p": {"electrons_per_atom": 5.0, "centre_eV": -3.32, "lower_mark_eV": -6.1, "upper_mark_eV": -1.3}}, "shares_within_0.3_eV_of_the_valence_band_top_percent": {"O 2p": 68, "Pb 6s": 26, "Ti 3d": 2, "Pb 6p": 1, "the rest": 2}, "shares_within_0.3_eV_of_the_conduction_band_bottom_percent": {"Ti 3d": 87, "O 2p": 9, "Si 3p": 2, "Pb 6p": 1, "the rest": 2}, "shares_of_the_highest_filled_state_percent": {"O 2p": 70, "Pb 6s": 27, "Pb 6p": 1, "the rest": 2}, "shares_of_the_lowest_empty_state_percent": {"Ti 3d": 89, "O 2p": 6, "Si 3p": 2, "the rest": 2}}, "structure": {"cell": {"a": 6.776, "b": 8.976, "c": 7.178, "beta": 114.37}, "sites": [["Pb", "4e", 0, 0.326, 0.25], ["Ti", "4a", 0, 0, 0], ["Si", "4e", 0, 0.685, 0.25], ["O", "4e", 0, 0.0608, 0.25], ["O", "8f", 0.0889, 0.2082, 0.6137], ["O", "8f", 0.194, 0.4237, 0.9019]], "relaxed_in": "r²SCAN", "starting_structure": "a calculated one from the Alexandria database"}, "ground_state": {"method": "r²SCAN", "program": "our DFT code", "energy_above_hull_meV_per_atom": 20, "magnetic_order": "none"}, "run_times": {"this_property": ["Our DFT code, r²SCAN single point with density of states (16 atoms, 100 k-points, 1,089-point k-mesh for the density of states): 56 s on 16 vCPUs (Intel Xeon)."]}}